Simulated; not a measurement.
{"material": "amorphous Y₂O₃ on monolayer WS₂", "family": "amorphous insulators on monolayer channels", "design": {"channel": "WS2", "host": "Y", "guest": null, "share": 0.5, "nitrogen": 0}, "what": "one periodic stack of amorphous Y₂O₃ and monolayer WS₂, with two interfaces", "formula": "W12Y44H8O70S24", "method": "A stack is periodic, with one perfect trigonal prismatic sheet of 12 formula units between the two faces of a film of the insulator. The film was melted and quenched alone by the learned potential PET-MAD, with every mass set to 25 u, and four hydrogens on each face, which extra anions balance (two H₂O in an oxide). Restraints kept it within 21 Å, the anions apart, and each hydrogen on an anion near its face. That potential, with D3's dispersion, laid the sheet on the film and set the stack's height. Then r²SCAN+rVV10 relaxed its atoms for up to about eight steps at Γ, and r²SCAN at one other k-point lined up the sheet and the film's middle by the potentials at their atoms. The insulator's edges are medians over 6 cells of the glass alone, which PET-MAD quenched and r²SCAN relaxed. They are from PBE0 with 1/ε∞ of exact exchange, in one snapshot of PET-MAD's zero-point and 300 K vibrations. The sheet is cut from the 2H crystal, as r²SCAN+rVV10 relaxes that. Its edges are the free sheet's in HSE06, each moved as spin–orbit coupling moves r²SCAN's. The code is our DFT code, but for the crystal, the spin–orbit shifts and the glass's ε∞, which are VASP's.", "check_against_measurements": {"summary": "This method failed its check, against 20 barriers for holes by photoemission on MoS₂ and WS₂ of one or more layers. A change of insulator was 1.31 eV off (root mean square), where 0.5 was allowed and predicting no change gives 1.28. The values were 1.0 eV off, and the worst, one each of TiO₂ and ZnO, 2.5 eV. Three changes of channel on silica were 0.95 eV off, against 0.57. Six conduction edges by internal photoemission were from 0.4 eV too low to 1.4 eV too high. These figures are from before hydrogen was tethered to the anions in the melt. The channel's gap, which the barrier for electrons subtracts, is unchecked, as are the density, the permittivity and the bonds.", "properties": {}}, "caveats": ["The barriers rest on the dipoles of the film's faces, which the potential and the assumed amount of hydrogen set, and the standard errors leave that out. The potential feels no long-range field, and nothing keeps a film unpolarised. So a stack's barriers are for the film's middle, between faces whose own can differ by 2 eV. An insulator that is grown on a sheet may meet it quite differently, and its screening of the sheet's gap isn't included.", "A stack has a gap if r²SCAN gives it over 0.3 eV at its one k-point. The others are averaged in, and the mean is unsound if they are the majority.", "By our own rule, a cell is partly crystallised if its cations' strongest Bragg peak is over half a perfect crystal's. Glassy ones have 0.15 to 0.4 of it, and some lie between.", "The hybrid's gaps of these glasses can miss those of real films by about 2 eV either way. Silica's is 9.9 eV against a measured 8.9 (Afanas'ev and Stesmans, 2000).", "The quick quench leaves defects in some films, such as molecules of water, or silicon with under four anions."], "caution": "Some of these results are doubtful; see the notes after them.", "against_photoemission": "In this design's mean, the barrier for holes is 1.70 eV below one group's measured value.", "this_stack": {"electron_barrier_ev": 3.206, "hole_barrier_ev": null, "r2scan_gap_at_one_k_point_ev": 1.176}, "mean_of_all_stacks": {"electron_barrier_ev": 3.091, "hole_barrier_ev": null, "percent_with_a_gap": 100.0}, "partly_crystallised": false, "strongest_bragg_peak_of_the_cations": 0.438, "closest_pair_across_without_hydrogen": {"atoms": "S–O", "angstrom": 2.76}, "hydrogens_on_no_anion": 0, "quench_ps": 14.4, "structure_from_learned_potential": {"lattice_angstrom": [[10.97, 0.0, 0.0], [-5.485, 9.5, 0.0], [0.0, 0.0, 24.291]], "sites_fractional": [["W", 0.1566, 0.6645, 0.0663], ["S", 0.8217, 0.3287, 0.0027], ["S", 0.826, 0.3307, 0.1274], ["W", 0.322, 0.9979, 0.0658], ["S", 0.9904, 0.6675, 0.0027], ["S", 0.9881, 0.6629, 0.1309], ["W", 0.1561, 0.1643, 0.065], ["S", 0.8253, 0.8333, 0.0029], ["S", 0.8214, 0.8317, 0.1312], ["W", 0.3222, 0.4992, 0.0646], ["S", 0.9895, 0.164, 0.0007], ["S", 0.991, 0.1666, 0.1296], ["W", 0.49, 0.8323, 0.0656], ["S", 0.1561, 0.5, 0.0005], ["S", 0.157, 0.4979, 0.1298], ["W", 0.4896, 0.3324, 0.0647], ["S", 0.155, 0.9965, 0.0014], ["S", 0.1577, 0.0006, 0.1309], ["W", 0.6566, 0.6666, 0.0652], ["S", 0.3229, 0.3318, 0.0003], ["S", 0.3224, 0.3327, 0.1281], ["W", 0.8235, 0.9989, 0.0662], ["S", 0.4905, 0.6665, 0.0008], ["S", 0.489, 0.665, 0.1294], ["W", 0.6545, 0.1622, 0.066], ["S", 0.3225, 0.8315, 0.0016], ["S", 0.3237, 0.832, 0.1302], ["W", 0.8225, 0.4989, 0.0654], ["S", 0.4895, 0.1643, 0.0011], ["S", 0.489, 0.1662, 0.1297], ["W", 0.9903, 0.8329, 0.0673], ["S", 0.6572, 0.4999, 0.0007], ["S", 0.6555, 0.5008, 0.1284], ["W", 0.9932, 0.3323, 0.0648], ["S", 0.6575, 0.9983, 0.0012], ["S", 0.6562, 0.9982, 0.1304], ["Y", 0.6144, 0.1579, 0.4725], ["O", 0.8899, 0.4323, 0.5715], ["O", 0.7204, 0.5888, 0.6942], ["O", 0.9363, 0.9193, 0.6505], ["O", 0.5424, 0.0964, 0.389], ["Y", 0.1771, 0.2763, 0.3021], ["Y", 0.1243, 0.5515, 0.3327], ["Y", 0.2233, 0.7981, 0.7122], ["O", 0.3699, 0.3174, 0.6929], ["O", 0.261, 0.5019, 0.286], ["Y", 0.0077, 0.8813, 0.8432], ["O", 0.1668, 0.5805, 0.7476], ["Y", 0.8437, 0.6122, 0.2499], ["O", 0.4324, 0.5239, 0.497], ["O", 0.3097, 0.0172, 0.5646], ["Y", 0.7747, 0.201, 0.6103], ["O", 0.0235, 0.9547, 0.5333], ["Y", 0.1164, 0.5782, 0.5949], ["O", 0.9814, 0.6684, 0.4267], ["O", 0.224, 0.4682, 0.6184], ["Y", 0.9061, 0.7655, 0.7242], ["O", 0.9783, 0.0885, 0.2633], ["Y", 0.814, 0.2517, 0.8812], ["O", 0.4582, 0.8883, 0.4738], ["O", 0.4552, 0.6036, 0.6816], ["Y", 0.7064, 0.9237, 0.8284], ["O", 0.9762, 0.826, 0.2735], ["O", 0.8444, 0.3403, 0.7993], ["O", 0.6644, 0.2803, 0.667], ["Y", 0.1278, 0.2639, 0.8393], ["O", 0.4612, 0.2461, 0.4735], ["O", 0.2541, 0.7976, 0.3451], ["O", 0.9049, 0.1251, 0.8636], ["O", 0.7336, 0.4058, 0.4536], ["Y", 0.0887, 0.2647, 0.5682], ["Y", 0.7669, 0.2191, 0.3427], ["Y", 0.129, 0.9099, 0.3404], ["O", 0.7048, 0.9767, 0.6423], ["Y", 0.474, 0.5675, 0.3186], ["O", 0.2872, 0.1157, 0.309], ["O", 0.1654, 0.788, 0.869], ["O", 0.8959, 0.6674, 0.8025], ["O", 0.2593, 0.0122, 0.672], ["O", 0.8754, 0.4766, 0.8975], ["Y", 0.9073, 0.0913, 0.4363], ["O", 0.412, 0.3766, 0.2529], ["O", 0.1329, 0.8889, 0.7669], ["O", 0.1522, 0.5578, 0.4207], ["O", 0.0941, 0.2068, 0.7512], ["O", 0.452, 0.1514, 0.7804], ["O", 0.1189, 0.443, 0.5192], ["O", 0.7055, 0.3817, 0.2242], ["Y", 0.9015, 0.7921, 0.4695], ["O", 0.7726, 0.8974, 0.4794], ["Y", 0.2404, 0.1113, 0.5022], ["Y", 0.8203, 0.889, 0.3112], ["O", 0.5853, 0.1187, 0.5613], ["O", 0.5786, 0.7964, 0.2764], ["O", 0.8685, 0.1229, 0.5462], ["O", 0.0214, 0.6878, 0.6533], ["Y", 0.7901, 0.9013, 0.5741], ["Y", 0.4132, 0.2068, 0.386], ["O", 0.6859, 0.6352, 0.4327], ["O", 0.7086, 0.6395, 0.3075], ["O", 0.1377, 0.4691, 0.8589], ["Y", 0.4259, 0.2068, 0.6237], ["O", 0.7986, 0.667, 0.5476], ["Y", 0.7768, 0.5199, 0.621], ["Y", 0.248, 0.4325, 0.4448], ["Y", 0.4993, 0.9069, 0.3395], ["O", 0.3468, 0.7876, 0.6444], ["Y", 0.4273, 0.894, 0.5649], ["Y", 0.0028, 0.5519, 0.8186], ["O", 0.5906, 0.0908, 0.2801], ["O", 0.3293, 0.4361, 0.7911], ["O", 0.7023, 0.0287, 0.748], ["O", 0.4648, 0.8078, 0.8762], ["Y", 0.898, 0.0638, 0.706], ["Y", 0.3928, 0.977, 0.8376], ["O", 0.5638, 0.7211, 0.78], ["O", 0.7937, 0.8167, 0.8846], ["O", 0.5495, 0.7612, 0.5615], ["O", 0.2308, 0.9871, 0.4253], ["Y", 0.528, 0.5141, 0.7413], ["Y", 0.6607, 0.2034, 0.754], ["Y", 0.2352, 0.7875, 0.4438], ["O", 0.9546, 0.9328, 0.3843], ["Y", 0.953, 0.4623, 0.4755], ["Y", 0.5358, 0.8272, 0.7011], ["O", 0.4572, 0.6988, 0.3821], ["Y", 0.2535, 0.1256, 0.7491], ["Y", 0.4366, 0.5359, 0.5946], ["Y", 0.3364, 0.6306, 0.8151], ["O", 0.6048, 0.338, 0.3366], ["O", 0.915, 0.5229, 0.312], ["O", 0.1782, 0.7404, 0.5344], ["O", 0.882, 0.9172, 0.7746], ["O", 0.1892, 0.0994, 0.8434], ["O", 0.9835, 0.2582, 0.6546], ["O", 0.7422, 0.0105, 0.3601], ["Y", 0.103, 0.8919, 0.604], ["Y", 0.6053, 0.4713, 0.4995], ["Y", 0.7697, 0.5359, 0.3778], ["O", 0.8315, 0.2416, 0.4366], ["O", 0.0161, 0.3064, 0.3448], ["O", 0.2797, 0.2546, 0.5748], ["Y", 0.5565, 0.7464, 0.4649], ["O", 0.5645, 0.4269, 0.5885], ["Y", 0.5029, 0.2215, 0.2607], ["O", 0.6192, 0.0903, 0.8509], ["O", 0.1236, 0.2151, 0.4686], ["O", 0.3383, 0.3684, 0.372], ["Y", 0.2015, 0.4064, 0.7054], ["O", 0.3973, 0.8507, 0.7694], ["H", 0.998, 0.0525, 0.2303], ["H", 0.5656, 0.8126, 0.2385], ["H", 0.4006, 0.4102, 0.2177], ["H", 0.7551, 0.3375, 0.2092], ["H", 0.7386, 0.7155, 0.8849], ["H", 0.17, 0.7567, 0.9056], ["H", 0.8702, 0.538, 0.9241], ["H", 0.4647, 0.7939, 0.9152]]}, "structure_after_r2scan": {"lattice_angstrom": [[10.97, 0.0, 0.0], [-5.485, 9.5, 0.0], [0.0, 0.0, 24.291]], "sites_fractional": [["W", 0.1511, 0.6624, 0.0658], ["S", 0.8155, 0.3261, 0.0015], ["S", 0.8219, 0.3297, 0.1283], ["W", 0.3171, 0.9965, 0.0663], ["S", 0.985, 0.6652, 0.0018], ["S", 0.983, 0.6612, 0.1307], ["W", 0.1509, 0.1625, 0.065], ["S", 0.8203, 0.8323, 0.0016], ["S", 0.8168, 0.8295, 0.1313], ["W", 0.3173, 0.4972, 0.0646], ["S", 0.9845, 0.1613, 0.0003], ["S", 0.9863, 0.1649, 0.13], ["W", 0.485, 0.8302, 0.0659], ["S", 0.1514, 0.4982, 0.9996], ["S", 0.1514, 0.4955, 0.1299], ["W", 0.4849, 0.3307, 0.065], ["S", 0.1504, 0.9947, 0.001], ["S", 0.1513, 0.998, 0.1311], ["W", 0.6521, 0.665, 0.0648], ["S", 0.3176, 0.3298, 0.0], ["S", 0.317, 0.3303, 0.1286], ["W", 0.8185, 0.997, 0.0663], ["S", 0.4851, 0.6645, 0.0005], ["S", 0.4844, 0.6624, 0.1298], ["W", 0.6506, 0.1612, 0.0665], ["S", 0.3177, 0.8305, 0.0017], ["S", 0.3178, 0.8295, 0.1307], ["W", 0.8175, 0.4962, 0.0649], ["S", 0.4844, 0.1621, 0.0013], ["S", 0.4843, 0.1645, 0.1306], ["W", 0.9846, 0.8307, 0.0669], ["S", 0.6517, 0.4976, 0.0], ["S", 0.6516, 0.4994, 0.1286], ["W", 0.9869, 0.3298, 0.0643], ["S", 0.6523, 0.9965, 0.0013], ["S", 0.6513, 0.9957, 0.1312], ["Y", 0.6177, 0.161, 0.473], ["O", 0.8905, 0.4322, 0.5723], ["O", 0.7206, 0.5888, 0.6948], ["O", 0.9334, 0.9154, 0.6511], ["O", 0.5457, 0.1014, 0.3894], ["Y", 0.1823, 0.2823, 0.3024], ["Y", 0.1277, 0.5564, 0.3318], ["Y", 0.2254, 0.7985, 0.7114], ["O", 0.3712, 0.3159, 0.6935], ["O", 0.2683, 0.5089, 0.2859], ["Y", 0.0091, 0.8824, 0.8429], ["O", 0.168, 0.5802, 0.7479], ["Y", 0.8419, 0.613, 0.2521], ["O", 0.4317, 0.523, 0.4975], ["O", 0.3086, 0.0147, 0.5644], ["Y", 0.776, 0.2023, 0.6098], ["O", 0.0232, 0.957, 0.5336], ["Y", 0.1174, 0.5784, 0.5952], ["O", 0.9831, 0.6705, 0.4262], ["O", 0.2235, 0.4669, 0.6179], ["Y", 0.9068, 0.7633, 0.7249], ["O", 0.9957, 0.0825, 0.2648], ["Y", 0.8189, 0.2563, 0.878], ["O", 0.4604, 0.891, 0.4743], ["O", 0.4508, 0.5996, 0.6823], ["Y", 0.7061, 0.9232, 0.828], ["O", 0.9809, 0.827, 0.272], ["O", 0.843, 0.3442, 0.7974], ["O", 0.6646, 0.2799, 0.6668], ["Y", 0.128, 0.2626, 0.8373], ["O", 0.4633, 0.2466, 0.4744], ["O", 0.2564, 0.8013, 0.345], ["O", 0.9058, 0.1247, 0.8647], ["O", 0.7355, 0.4074, 0.4534], ["Y", 0.0888, 0.2639, 0.5682], ["Y", 0.7748, 0.2251, 0.3446], ["Y", 0.1323, 0.9133, 0.3407], ["O", 0.7048, 0.9784, 0.6421], ["Y", 0.4787, 0.5728, 0.3215], ["O", 0.2914, 0.1202, 0.3093], ["O", 0.1688, 0.7879, 0.868], ["O", 0.8917, 0.6648, 0.8049], ["O", 0.2582, 0.0099, 0.6719], ["O", 0.8918, 0.4859, 0.9011], ["Y", 0.9059, 0.0909, 0.4403], ["O", 0.4189, 0.384, 0.2526], ["O", 0.1328, 0.885, 0.7678], ["O", 0.153, 0.559, 0.42], ["O", 0.0948, 0.2048, 0.7503], ["O", 0.4515, 0.1478, 0.7796], ["O", 0.1183, 0.4422, 0.5192], ["O", 0.7069, 0.3847, 0.2199], ["Y", 0.9033, 0.7934, 0.47], ["O", 0.771, 0.8938, 0.4805], ["Y", 0.2416, 0.1117, 0.5026], ["Y", 0.8234, 0.8936, 0.3132], ["O", 0.5846, 0.1218, 0.5619], ["O", 0.5834, 0.8011, 0.2776], ["O", 0.8669, 0.1225, 0.5445], ["O", 0.0227, 0.6883, 0.654], ["Y", 0.7898, 0.9008, 0.5744], ["Y", 0.4145, 0.2095, 0.3873], ["O", 0.6841, 0.6347, 0.4329], ["O", 0.7138, 0.6465, 0.3091], ["O", 0.1351, 0.4669, 0.8588], ["Y", 0.4273, 0.2059, 0.6232], ["O", 0.8008, 0.666, 0.5477], ["Y", 0.777, 0.5201, 0.6211], ["Y", 0.2464, 0.4325, 0.4461], ["Y", 0.5042, 0.9135, 0.3404], ["O", 0.3471, 0.7853, 0.6437], ["Y", 0.4289, 0.896, 0.5649], ["Y", 0.007, 0.5557, 0.8172], ["O", 0.6004, 0.1015, 0.28], ["O", 0.3283, 0.4344, 0.791], ["O", 0.7036, 0.0281, 0.7486], ["O", 0.4657, 0.8081, 0.8753], ["Y", 0.8976, 0.0618, 0.7055], ["Y", 0.3934, 0.9747, 0.8364], ["O", 0.5656, 0.719, 0.7799], ["O", 0.7884, 0.8044, 0.8824], ["O", 0.55, 0.7605, 0.5625], ["O", 0.2338, 0.9895, 0.425], ["Y", 0.5278, 0.5118, 0.7415], ["Y", 0.6593, 0.2014, 0.7523], ["Y", 0.2379, 0.7895, 0.4434], ["O", 0.955, 0.9305, 0.3856], ["Y", 0.9557, 0.468, 0.4766], ["Y", 0.5363, 0.8241, 0.7004], ["O", 0.4607, 0.7067, 0.3826], ["Y", 0.2538, 0.1235, 0.7483], ["Y", 0.4364, 0.5351, 0.5946], ["Y", 0.3376, 0.6293, 0.8145], ["O", 0.6055, 0.3445, 0.3368], ["O", 0.9137, 0.5218, 0.3118], ["O", 0.1762, 0.7371, 0.5333], ["O", 0.8842, 0.9172, 0.7749], ["O", 0.1902, 0.1004, 0.8436], ["O", 0.9837, 0.2554, 0.6537], ["O", 0.7469, 0.0153, 0.3616], ["Y", 0.1014, 0.8906, 0.6039], ["Y", 0.6061, 0.4718, 0.5], ["Y", 0.7729, 0.5398, 0.3793], ["O", 0.8376, 0.2468, 0.4369], ["O", 0.0168, 0.3124, 0.3398], ["O", 0.2793, 0.2528, 0.5753], ["Y", 0.5559, 0.7458, 0.4659], ["O", 0.5648, 0.4269, 0.5887], ["Y", 0.506, 0.2283, 0.2632], ["O", 0.6214, 0.092, 0.852], ["O", 0.1246, 0.2147, 0.4688], ["O", 0.3391, 0.3721, 0.3725], ["Y", 0.2033, 0.4052, 0.7046], ["O", 0.4002, 0.8494, 0.7684], ["H", 0.0278, 0.027, 0.245], ["H", 0.5719, 0.8201, 0.2399], ["H", 0.4066, 0.4286, 0.2206], ["H", 0.7565, 0.3329, 0.222], ["H", 0.7411, 0.7111, 0.8662], ["H", 0.1691, 0.7457, 0.9029], ["H", 0.8323, 0.5276, 0.9033], ["H", 0.4717, 0.7983, 0.9144]]}, "definitions": "The barrier for holes is the channel's valence edge less the insulator's, and that for electrons is the insulator's conduction edge less the channel's. By our own rule, the glass's valence edge passes over one filled level for every 20 anions, which in oxides usually puts it 0.2 to 0.7 eV under the highest, and with nitrogen can put it further. Its conduction edge passes over up to as many empty levels that are spread over fewer than ten atoms.", "notes_on_the_results": {"caveats": ["Half or more of this design's stacks partly crystallised, so its mean barriers aren't those of a wholly amorphous insulator."], "why_null": "The main method's barriers for holes are left null, as their mean misses the measurements on this pair by over 1 eV. So are any other method's that miss by as much, and any estimate that is made from them. Those for electrons share the same line-up and weren't compared, so they're doubtful too."}, "run_times": ["r²SCAN and HSE06 on the channel in our DFT code, 2 runs (3 to 12 atoms): 22 to 28 s each on 16 vCPUs (AMD EPYC, Intel Xeon).", "melt, quench and vibrations of the glass with PET-MAD, 6 runs (100 atoms): 794 to 1,457 s each on 4 vCPUs (AMD EPYC, Intel Xeon).", "r²SCAN relaxation of the glass in our DFT code, 6 runs (100 atoms): 71 to 793 s each on 16 vCPUs (AMD EPYC, Intel Xeon).", "levels of the glass in our DFT code, once with HSE06 and twice with dielectric-dependent PBE0, 6 runs (100 atoms): 268 to 374 s each on 16 vCPUs (AMD EPYC, Intel Xeon).", "melt and quench of the film with PET-MAD, 16 runs (122 atoms): 1,244 to 1,571 s each on 4 vCPUs (AMD EPYC).", "relaxation of the sheet on the film with PET-MAD and D3, 16 runs (158 atoms): 348 to 735 s each on 4 vCPUs (AMD EPYC).", "r²SCAN+rVV10 relaxation of the stack in our DFT code, 16 runs (158 atoms): 58 to 243 s each on 16 vCPUs (AMD EPYC, Intel Xeon)."]}